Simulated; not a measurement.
{"formula": "Bi2FeGaO6", "space_group": "P1", "property": "surface energy and band edges", "of": {"face": "(0 1 0)", "terminations": ["half a plane of O, with O at 1.48 Å and Ga at 1.80 Å beneath it as cut", "half a plane of O, with O at 0.09 Å and Bi at 0.98 Å beneath it as cut"]}, "method": {"name": "r²SCAN+U (U = 2.5 eV on Fe) on a slab", "program": "dft"}, "notes": ["The cut leaves half of one plane on each side, and a face that ends in a whole plane can have very different values.", "The cut breaks 10.9 Bi–O (2.18 to 2.59 Å), 2.2 Fe–O (1.98 Å) and 2.2 Ga–O (1.92 Å) bonds per nm², besides 2.2 Bi–O (2.70 Å) contacts, for the two new faces together.", "The slab's two sides differ, so its energy and stress are their means, and any pair of numbers is in the order of the terminations.", "With a U, the d or f electrons at a face may have several states, and no other was sought.", "The slab is bare and stoichiometric. A learned potential (PET-OMat) chose its cut.", "The values leave out spin–orbit coupling.", "The remaining notes are on the crystal's structure and ground state.", "In our tests on oxides, the gap in r²SCAN with a U missed measured ones by 0.5 eV on average, and was about as often too wide as too narrow.", "With spin–orbit coupling a gap in r²SCAN+U is usually too narrow, so it needn't be nearer the real one than the gap without.", "r²SCAN+U can choose the wrong magnetic order, or give one to a crystal that really has none."], "caution": "Some of these results are doubtful; see the notes after them.", "values": {"mean_surface_energy_J_per_m2": null, "ionisation_energy_eV": null, "electron_affinity_eV": null}, "structure": {"cell": {"a": 3.812, "b": 5.996, "c": 6.049, "alpha": 75.39, "beta": 87.4, "gamma": 87.63}, "sites": [["Bi", "1a", 0, 0, 0], ["Bi", "1a", -0.0485, 0.5078, 0.5097], ["Fe", "1a", 0.5426, 0.5333, 0.0449], ["Ga", "1a", 0.5436, 0.0289, 0.5475], ["O", "1a", 0.0449, 0.0831, 0.6183], ["O", "1a", 0.0405, 0.6066, 0.1032], ["O", "1a", 0.5599, 0.3389, 0.3614], ["O", "1a", 0.5432, 0.8669, 0.8722], ["O", "1a", 0.5854, 0.8196, 0.3733], ["O", "1a", 0.592, 0.3549, 0.8374]], "relaxed_in": "r²SCAN+U (U = 2.5 eV on Fe)", "starting_structure": "a calculated one from the Materials Project", "slab": {"atoms": 60, "thickness_A": 17.4, "surface_cell": {"a": 7.0, "b": 7.29, "gamma": 115.6}}}, "ground_state": {"method": "r²SCAN+U", "program": "dft", "energy_above_hull_meV_per_atom": 20, "magnetic_order": "antiferromagnetic"}, "notes_on_the_results": {"notes": ["As cut, the slab has an electric field inside, from a polar cut or from charge that passes between its sides, and it wasn't relaxed. Another termination of this face needn't have one. Such a field tilts a slab's levels, and makes its energy depend on its thickness. So its figures are unreliable, and none is given as a value."], "on_the_method": {"known_error": "None applies, since it gives no value."}}, "run_times": {"this_property": ["The learned potential PET-OMat, first guess at the structure, which DFT may not use (20 atoms): 10 s on 4 vCPUs (AMD EPYC).", "The learned potential PET-OMat, screening and relaxations of candidate slabs, 6 runs (at most 96 atoms): from 1.7 min (1 face) to 6.5 min (12 faces) on 16 vCPUs (AMD EPYC), summing to 19 min.", "r²SCAN+U single point, 26 runs (spin-polarised): from 9 s (20 atoms, 36 k-points) to 20 min (60 atoms, 64 k-points, cell with vacuum) on 16 vCPUs, summing to 2.9 h.", "r²SCAN+U single point, 4 runs (spin-polarised, cell with vacuum): from 36 min (100 atoms, 48 k-points) to 90 min (120 atoms, 40 k-points) on 32 vCPUs (Intel Xeon), summing to 3.5 h.", "r²SCAN+U single point with band energies (20 atoms, 3×3×3 k-mesh, bands at 1 k-point, spin-polarised): 14 s on 16 vCPUs (Intel Xeon).", "HSE06 single point with band energies (20 atoms, 3×3×3 k-mesh, bands at 2 k-points, spin-polarised): 84 s on 16 vCPUs (Intel Xeon).", "Together these used 166 vCPU-hours.", "These runs were for 10 cuts of its faces together."]}}